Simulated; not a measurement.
{"formula": "In2AlAsSe3", "space_group": "Cm", "property": "piezoelectric response", "method": {"name": "r²SCAN+rVV10, from the Berry phases and stresses of strained cells, the Born charges and the vibrations at Γ, at 0 K, with the response to a field in r²SCAN", "program": "dft", "known_error": "In our tests of r²SCAN on three crystals like wurtzite, d₃₃ was 2 to 20% from the measured one, and a soft crystal's coefficients, or those whose electrons' and atoms' parts largely cancel, can be much further off."}, "notes": ["The coefficients are the independent ones of one domain, in Voigt's notation, with x along a and y in the plane of a and b. e is for a held strain, and d for a free crystal. Both change sign in the inverted crystal."], "caution": "The crystal's structure or ground state is in some doubt; see the notes after the results.", "values": {"largest_longitudinal_e_C_per_m2": 0.32, "largest_longitudinal_d_pC_per_N": 6.6, "largest_shear_d_pC_per_N": 13.4, "size_of_hydrostatic_d_pC_per_N": 4.7, "largest_longitudinal_g_mV_m_per_N": 66.8, "largest_thickness_coupling_k2_percent": 1.8, "largest_shear_thickness_coupling_k2_percent": 2.6, "largest_clamped_film_e31f_C_per_m2": 0.24, "largest_harvesting_figure_GPa": 0.63, "e_C_per_m2": {"e11": -0.25, "e12": -0.11, "e13": 0.08, "e15": -0.15, "e24": 0.02, "e26": -0.14, "e31": -0.18, "e32": -0.04, "e33": -0.17, "e35": 0.12}, "d_pC_per_N": {"d11": -4.1, "d12": -0.8, "d13": 1.4, "d15": -8.9, "d24": 3.4, "d26": -13.0, "d31": -2.0, "d32": -0.3, "d33": -0.9, "d35": 6.7}, "elastic_constants_GPa": {"C11": 71.3, "C12": 10.6, "C13": 19.1, "C22": 85.9, "C23": 28.1, "C33": 74.0, "C44": 28.6, "C55": 16.3, "C66": 12.0, "C15": -2.8, "C25": 3.8, "C35": -9.2, "C46": 5.7}}, "structure": {"cell": {"a": 13.566, "b": 4.05, "c": 7.021, "beta": 99.1}, "sites": [["In", "2a", 0, 0, 0], ["In", "2a", 0.2593, 0, 0.727], ["Al", "2a", 0.4927, 0, 0.4939], ["As", "2a", 0.0625, 0, 0.6678], ["Se", "2a", 0.3204, 0, 0.4061], ["Se", "2a", 0.5778, 0, 0.211], ["Se", "2a", 0.8061, 0, 0.9679]], "relaxed_in": "r²SCAN+rVV10", "starting_structure": "a calculated one, made by putting other elements into a structure from the Materials Project or the Crystallography Open Database and relaxing it with the learned potential PET-OMat"}, "ground_state": {"method": "r²SCAN+rVV10", "program": "dft", "energy_above_hull_meV_per_atom": 34, "magnetic_order": "none"}, "notes_on_the_results": {"notes": ["The longitudinal e is largest in size along (x, y, z) = (0.95, 0.00, 0.30), at −0.32 C/m². Of that, +0.56 comes from the electrons with the atoms held, and −0.88 from the atoms' shifts.", "A plate's most nearly longitudinal thickness vibration has a coupling k² of up to 1.8%, with the plate's normal along (x, y, z) = (0.90, 0.00, 0.43). Along it, the static permittivity with the cell held is 10.0, and the stiffness against stretching is 59 GPa. A shear thickness vibration's k² is up to 2.6%, with the normal along (x, y, z) = (−0.96, 0.00, 0.28). Its motion is along (x, y, z) = (0.26, 0.00, 0.97), with an e of 0.23 C/m² in size and a stiffness at zero field of 22.1 GPa. The static permittivity along that normal is 10.2.", "In a film that its substrate holds in the plane, the transverse coefficient e₃₁,f, which is the charge on its faces for a stretch in the plane, is up to 0.24 C/m² in size, with the film's normal along (x, y, z) = (−0.28, 0.90, 0.33). With that normal, e₃₁,f is −0.24 C/m² for a stretch along (x, y, z) = (−0.61, −0.43, 0.67), against 0.00 for one across that. Of the −0.24, +0.28 comes from the electrons with the atoms held, and −0.52 from the atoms' shifts. The harvesting figure e₃₁,f²/ε is up to 0.63 GPa, with the normal along (x, y, z) = (0.28, 0.00, 0.96), where the film's relative permittivity is 9.9.", "In size, the largest longitudinal d is 6.6 pC/N, along (x, y, z) = (0.75, 0.64, 0.15). The largest voltage coefficient g of a plate with electrodes on its faces, which is d over the free crystal's permittivity, both along its normal, is 66.8 mV m/N, along (x, y, z) = (0.84, 0.50, 0.23). The largest shear coefficient of any cut is 13.4 pC/N in size, with the field along b, and the shear in a plane that contains the field. The hydrostatic coefficient, which is the polarisation that an equal pressure on all sides gives, is 4.7 pC/N in size.", "The remaining notes are on the crystal's structure and ground state.", "At its size, the gap in r²SCAN+rVV10 is typically 20 to 40% too narrow, by our tests, and can be under half the real one."]}, "run_times": {"this_property": ["r²SCAN+rVV10 finite-difference Γ-point phonons with their ground state (7 atoms, 128 k-points): 3.5 min on 16 vCPUs (Intel Xeon).", "r²SCAN DFPT permittivity and Born charges with their ground state (7 atoms, 128 k-points, further k-points of its own for the field's response): 8.3 min on 4 vCPUs (Intel Xeon Platinum 8488C).", "r²SCAN+rVV10 single point with Berry-phase polarisation, 9 runs (7 atoms, 847 k-points): 26 to 81 s each on 16 vCPUs, summing to 7.0 min.", "Together these used 3.4 vCPU-hours."]}}